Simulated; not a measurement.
{"formula": "Cu4Au", "space_group": "I4/m", "property": "optical response and colour of a metal", "method": {"name": "r²SCAN", "program": "dft", "known_error": "In our tests on 21 metals, its reflectance near 633 nm missed the measured one by 4 percentage points in the median, but by 19 to 28 in copper, TiN and AuAl₂, and in an earlier test by 38 in VN."}, "notes": ["The spectrum is that of independent particles, without local fields or spin–orbit coupling. The free electrons' damping isn't calculated, but taken as 0.1 eV. The transitions between bands are smeared by 0.1 eV, and their lifetimes, which would smooth peaks and dips, are left out.", "A reflectance is a flat surface's at normal incidence, and the colour is that of its mirror reflection in daylight. They and ε are means over polarisations. The film is free-standing and has that mean ε, and the sunlight is AM1.5G. The sphere is far smaller than the wavelength, and a value for a range is a mean over photon energy.", "r²SCAN puts the filled d bands of Cu and Au too high, so any transitions from them begin too low, in a true metal by some tenths of an eV.", "The lowest plasmon is taken as the first energy at which ε₁ rises through zero with an ε₂ under 2, or under 5 if that zero is sharp."], "structure": {"cell": {"a": 5.894, "c": 3.669}, "sites": [["Cu", "8h", 0.1926, 0.4042, 0], ["Au", "2a", 0, 0, 0]], "relaxed_in": "r²SCAN", "starting_structure": "a calculated one from the Alexandria database"}, "values": {"unscreened_plasma_energy_of_free_electrons_eV": 8.31, "least_unscreened_plasma_energy_over_polarisations_eV": 8.15, "polarisation_of_plasmon_and_onset": "none, as they are those of the mean ε", "lowest_plasmon_eV": null, "interband_onset_eV": null, "reflectance_percent": {"450 nm": 54, "550 nm": 65, "633 nm": 69, "650 nm": 71}, "permittivity_at_633_nm": {"ε1": -10, "ε2": 9.2}, "interband_ε2": {"0.5 eV": 68, "0.75 eV": 15, "1 eV": 6.0, "1.25 eV": 2.9, "1.5 eV": 1.8, "2 eV": 8.4, "3 eV": 7.3, "5 eV": 5.8}, "plasmonic_quality_−ε1/ε2_at_633_nm": 1.1, "colour_CIELAB": {"L*": 84, "a*": 0, "b*": 9, "C*": 9}, "sunlight_absorbed_by_an_opaque_piece_percent": 21, "daylight_through_a_10_nm_film_percent": 39, "width_of_hyperbolic_range_eV": 0.0, "absorption_of_a_small_sphere_in_water_um2_per_um3": {"400 to 700 nm": 28, "700 to 1350 nm": 1.7}, "mean_interband_ε2_from_800_to_2500_nm": 12}, "ground_state": {"method": "r²SCAN", "program": "dft", "energy_above_hull_meV_per_atom": 10, "magnetic_order": "none"}, "notes_on_the_results": {"notes": ["The free electrons' plasma energy is 8.31 eV (8.4 across c and 8.2 along c). The mean ε₁ first rises through zero at 8.92 eV, but with an ε₂ of 2.4 that is too damped to count as a plasmon. With such a loss a zero counts only if its width is under a fifth of its energy, and this one's width is 8.38 eV. The mean ε has no plasmon up to 21 eV.", "Up to 8 eV, the mean ε₂ of the transitions between bands has a local peak of 8.5 at 2.1 eV. It is already over 1 at 0.3 eV, the lowest energy that is looked at, so no onset is given.", "The absorption of a small sphere of it in water has no strong, clear peak between 0.5 and 5 eV, but rises to 83 μm² per μm³ by 5 eV. The sphere's plasmon needs ε₁ near −3.5 and a small ε₂."]}, "run_times": {"this_property": ["r²SCAN single point with independent-particle optics (5 atoms, 1,215 k-points, 71 bands, k·p interpolation between the k-points): 58 s on 4 vCPUs (AMD EPYC)."]}}